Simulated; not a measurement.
{"formula": "CaPt2GaSi", "space_group": "P4/nmm", "property": "relaxed structure and formation energy", "method": {"name": "r²SCAN", "program": "our DFT code", "known_error": "On alloys and other crystals with few anions or none in our tests, it missed measured formation enthalpies by 0.05 eV per atom and volumes by 1.5% on average. Its competing phases and elements may have used any of our builds. Put on one zero, their energies agreed within 0.13 meV per atom in nine of ten, but about one magnetic run in fifty ended in another state."}, "notes": ["A learned potential took the relaxation's first steps, and DFT finished it. No distortion of lower symmetry was looked for, except any that an order of spins or orbitals brings, so the crystal may be unstable against one.", "The values with spin–orbit coupling rest on a further run, with no atom moved. All the others leave it out. In our tests on six compounds, our DFT code and VASP differed by 0.01 eV per atom on average in the coupling's effect on the formation energy.", "The hull is built from a list of measured and predicted phases of these elements, in the same method. Most of those were relaxed by a learned potential and then loosely by DFT, which in a few left the potential's cell as it was.", "In our tests the cohesive energies of 22 transition metals missed by 0.4 eV per atom on average, and a compound carries its elements' errors in proportion.", "The states at the Fermi level are averaged over about 0.1 eV.", "A label such as Pt1 counts that element's sites, in the structure's order.", "The formation energy is relative to fcc Ca, fcc Pt, α-Ga and diamond Si.", "Our list of phases has no other structure of this formula, so none was compared."], "structure": {"origin_choice": 2, "cell": {"a": 4.187, "c": 10.256}, "sites": [["Ca", "2c", 0.25, 0.25, 0.2487], ["Pt", "2a", 0.75, 0.25, 0], ["Pt", "2c", 0.25, 0.25, 0.6446], ["Ga", "2b", 0.75, 0.25, 0.5], ["Si", "2c", 0.25, 0.25, 0.8742]], "relaxed_in": "r²SCAN", "before_relaxation": {"source": "a calculated one from the Open Quantum Materials Database", "space_group": "P4/nmm", "origin_choice": 2, "cell": {"a": 4.215, "c": 10.336}, "sites": [["Ca", "2c", 0.25, 0.25, 0.2472], ["Pt", "2a", 0.75, 0.25, 0], ["Pt", "2c", 0.25, 0.25, 0.6458], ["Ga", "2b", 0.75, 0.25, 0.5], ["Si", "2c", 0.25, 0.25, 0.875]]}}, "values": {"formation_energy_eV_per_atom": -1.009, "energy_above_hull_meV_per_atom": 0, "cohesive_energy_eV_per_atom": 5.2, "band_gap_eV": 0.0, "states_at_fermi_level_per_eV_per_atom": 0.53, "unenhanced_sommerfeld_coefficient_mJ_per_K2_per_mol_of_atoms": 1.24, "density_g_per_cm3": 9.75, "volume_Å3_per_atom": 17.98, "magnetic_order": "none", "formation_energy_with_spin_orbit_eV_per_atom": -0.99, "band_gap_with_spin_orbit_eV": 0.0, "states_at_fermi_level_with_spin_orbit_per_eV_per_atom": 0.53, "dimensions_of_bonding": 3, "is_polar": false, "nearest_neighbours_Å": {"Pt–Si": 2.35, "Pt–Ga": 2.57, "Ca–Pt": 3.16}, "neighbours": {"Ca": "8 Pt (4 at 3.16 and 4 at 3.30 Å), 4 Si at 3.22 Å and 4 Ga at 3.32 Å [1 more Si at 3.84 Å]", "Pt1": "4 Si at 2.46 Å, 4 Pt at 2.96 Å and 4 Ca at 3.30 Å", "Pt2": "1 Si at 2.35 Å, 4 Ga at 2.57 Å and 4 Ca at 3.16 Å", "Ga": "4 Pt at 2.57 Å, 4 Ga at 2.96 Å and 4 Ca at 3.32 Å [distorted cuboctahedron]", "Si": "5 Pt (1 at 2.35 and 4 at 2.46 Å) and 4 Ca at 3.22 Å [1 more Ca at 3.84 Å]"}, "shortest_distances_of_other_pairs_Å": {"Si–Si": 3.93}, "lowest_mixture_of_other_formulas": [{"formula": "CaPt2Ga2", "space_group": "P4/nmm", "share_of_atoms": 0.5, "formation_energy_eV_per_atom": -0.955, "structure_is_from": "OQMD"}, {"formula": "CaPt2Si2", "space_group": "P4/nmm", "share_of_atoms": 0.5, "formation_energy_eV_per_atom": -1.013, "structure_is_by_analogy": true}], "energy_above_that_mixture_meV_per_atom": -25}, "notes_on_the_results": {"notes": ["The relaxed crystal is itself among the listed phases, one from OQMD.", "No lower state came from starting with parallel or opposed spins."]}, "run_times": {"relaxation_and_ground_state": ["The learned potential PET-MAD, first guess at the structure, which DFT may not use (10 atoms): 10 s on 4 vCPUs (Intel Xeon).", "Our DFT code, r²SCAN single point, 9 runs (10 atoms): from 7 s (216 k-points, light settings) to 18 s (196 k-points, spin-polarised, light settings) on 4 vCPUs (AMD EPYC), summing to 1.9 min.", "Our DFT code, r²SCAN single point, 3 runs (20 atoms, spin-polarised, light settings): from 12 s (98 k-points) to 18 s (108 k-points) on 16 vCPUs (AMD EPYC), summing to 42 s.", "Our DFT code, r²SCAN relaxation (10 atoms, 200 k-points, 5 steps): 21 s on 4 vCPUs (AMD EPYC).", "Our DFT code, r²SCAN relaxation (10 atoms, 486 k-points, 5 steps): 13 s on 16 vCPUs (AMD EPYC).", "Our DFT code, r²SCAN single point with band energies (10 atoms, 256 k-points, bands at 126 k-points): 9 s on 16 vCPUs (AMD EPYC).", "Our DFT code, r²SCAN single point with density of states (10 atoms, 147 k-points, 1,176-point k-mesh for the density of states): 19 s on 4 vCPUs (AMD EPYC).", "Our DFT code, r²SCAN+SOC single point with density of states (10 atoms, 147 k-points, 1,176-point k-mesh for the density of states): 26 s on 16 vCPUs (AMD EPYC).", "Together these used 35 vCPU-minutes."]}}